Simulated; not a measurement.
{"formula": "Ag2GeTe4", "space_group": "I-42m", "property": "plasma frequency and Fermi velocity", "method": {"name": "r²SCAN+rVV10", "program": "The DFT code and BoltzTraP2 26.3.1", "known_error": "In our tests on 28 metals, its plasma frequencies missed the measured ones by 13% in the median and were mostly too high, most of all in the magnets Fe and FeSn, at 1.7 and 2.6 times the measured."}, "notes": ["BoltzTraP2 interpolated the bands from 278 irreducible k-points. The sums over the Fermi surface are at 300 K, without spin–orbit coupling. The plasma frequency is Drude's, unscreened. All electrons are taken to have one mean free path λ, which isn't calculated. Correlations that make electrons heavier are left out."], "caution": "The crystal's structure or ground state is in some doubt; see the notes after the results.", "structure": {"cell": {"a": 5.828, "c": 12.451}, "sites": [["Ag", "4d", 0, 0.5, 0.25], ["Ge", "2a", 0, 0, 0], ["Te", "8i", 0.2285, 0.2285, 0.3926]], "relaxed_in": "r²SCAN+rVV10", "starting_structure": "a calculated one from the Alexandria database"}, "values": {"plasma_frequency_eV": 2.7, "rms_fermi_velocity_1e5_m_per_s": 3.26, "resistivity_times_mean_free_path_1e-16_ohm_m2": 23.8, "lowest_plasma_frequency_eV": 2.6, "highest_plasma_frequency_eV": 2.89, "resistivity_times_mean_free_path_along_best_axis_1e-16_ohm_m2": 23.3, "resistivity_times_mean_free_path_along_worst_axis_1e-16_ohm_m2": 24.1}, "ground_state": {"method": "r²SCAN+rVV10", "program": "dft", "energy_above_hull_meV_per_atom": 96, "magnetic_order": "none"}, "notes_on_the_results": {"notes": ["The plasma frequency is 2.60 eV in the ab plane and 2.89 along c, with a root mean square of 2.70. On their own k-mesh, these sums have 0.80 states per eV and atom at the Fermi level.", "The resistivity times λ is 24.1 × 10⁻¹⁶ Ω m² in the ab plane and 23.3 along c, with a harmonic mean of 23.8.", "The remaining notes are on the crystal's structure and ground state.", "Spin–orbit coupling takes the ground state's density of states at the Fermi level from 0.77 to 0.60 per eV per atom. So large a change may come from a sharp peak, and is then unreliable."]}, "run_times": {"this_property": ["r²SCAN+rVV10 single point with band energies (7 atoms, 200 k-points, bands at 46 k-points): 24 s on 4 vCPUs (Intel Xeon).", "r²SCAN+rVV10 single point with band energies, 4 runs (7 atoms, 200 k-points): from 14 s (bands at 278 k-points) to 23 s (bands at 320 k-points) on 16 vCPUs, summing to 74 s.", "BoltzTraP2, band interpolation and Boltzmann transport, 3 runs (7 atoms, 3 bands): from 3 s (46 irreducible k-points) to 3 s (278 irreducible k-points) on 4 vCPUs (AMD EPYC), summing to 9 s.", "Together these used 22 vCPU-minutes."]}}